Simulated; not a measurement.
{"formula": "MgNiCu2", "space_group": "I4/mmm", "property": "relaxed structure and formation energy", "method": {"name": "r²SCAN", "program": "dft", "known_error": "On alloys and other crystals with few anions or none in our tests, it missed measured formation enthalpies by 0.05 eV per atom and volumes by 1.5% on average. Its competing phases and elements may have used any of our builds. Put on one zero, their energies agreed within 0.13 meV per atom in nine of ten, but about one magnetic run in fifty ended in another state."}, "notes": ["A learned potential took the relaxation's first steps, and DFT finished it. No distortion of lower symmetry was looked for, except any that an order of spins or orbitals brings, so the crystal may be unstable against one.", "The hull is built from a list of measured and predicted phases of these elements, in the same method. Most of those were relaxed by a learned potential and then loosely by DFT, which in a few left the potential's cell as it was.", "In our tests the cohesive energies of 22 transition metals missed by 0.4 eV per atom on average, and a compound carries its elements' errors in proportion.", "The states at the Fermi level are averaged over about 0.1 eV.", "The formation energy is relative to hcp Mg, ferromagnetic fcc Ni and fcc Cu."], "values": {"formation_energy_eV_per_atom": -0.012, "energy_above_hull_meV_per_atom": 99, "cohesive_energy_eV_per_atom": 3.55, "band_gap_eV": 0.0, "states_at_fermi_level_per_eV_per_atom": 0.4, "unenhanced_sommerfeld_coefficient_mJ_per_K2_per_mol_of_atoms": 0.94, "density_g_per_cm3": 6.99, "volume_Å3_per_atom": 12.47, "magnetic_order": "none", "dimensions_of_bonding": 3, "is_polar": false, "nearest_neighbours_Å": {"Mg–Cu": 2.6, "Ni–Cu": 2.6}, "neighbours": {"Mg": "8 Cu at 2.60 Å and 4 Ni at 2.60 Å [cuboctahedron]", "Ni": "8 Cu at 2.60 Å and 4 Mg at 2.60 Å [cuboctahedron]", "Cu": "4 Mg at 2.60 Å, 4 Ni at 2.60 Å and 4 Cu at 2.60 Å [cuboctahedron]"}, "shortest_distances_of_other_pairs_Å": {"Mg–Mg": 3.68, "Ni–Ni": 3.68}, "lowest_mixture_of_other_formulas": [{"formula": "Mg2NiCu3", "space_group": "R-3m", "share_of_atoms": 0.5, "formation_energy_eV_per_atom": -0.137, "structure_is_from": "Alexandria"}, {"formula": "MgNi2", "space_group": "P6_3/mmc", "share_of_atoms": 0.25, "formation_energy_eV_per_atom": -0.167, "structure_is_from": "the Materials Project"}, {"formula": "Cu", "share_of_atoms": 0.25}], "energy_above_that_mixture_meV_per_atom": 99}, "structure": {"cell": {"a": 3.682, "c": 7.361}, "sites": [["Mg", "2a", 0, 0, 0], ["Ni", "2b", 0, 0, 0.5], ["Cu", "4d", 0, 0.5, 0.25]], "relaxed_in": "r²SCAN", "before_relaxation": {"source": "a calculated one from the Alexandria database", "space_group": "I4/mmm", "cell": {"a": 3.738, "c": 7.41}, "sites": [["Mg", "2a", 0, 0, 0], ["Ni", "2b", 0, 0, 0.5], ["Cu", "4d", 0, 0.5, 0.25]]}}, "notes_on_the_results": {"notes": ["Another structure of this formula, one built by analogy in space group P4/mmm, lies 46 meV per atom below the crystal. That structure has a formation energy of −0.057 eV per atom and 12.3 Å³ per atom, and is listed with 4 atoms in its primitive cell. On its own mesh of k-points, that structure's gap is zero in r²SCAN.", "No lower state came from starting with parallel or opposed spins."]}, "run_times": {"relaxation_and_ground_state": ["The learned potential PET-OMat, first guess at the structure, which DFT may not use (4 atoms): 14 s on 4 vCPUs (Intel Xeon).", "r²SCAN single point, 8 runs: from 7 s (4 atoms, 600 k-points, light settings) to 32 s (8 atoms, 300 k-points, spin-polarised, light settings) on 4 vCPUs (Intel Xeon), summing to 1.7 min.", "r²SCAN relaxation (4 atoms, 800 k-points, 9 steps): 21 s on 4 vCPUs (Intel Xeon).", "r²SCAN relaxation (4 atoms, 4,500 k-points, 6 steps): 6 s on 16 vCPUs (AMD EPYC).", "r²SCAN single point with band energies (4 atoms, 864 k-points, bands at 336 k-points): 25 s on 4 vCPUs (Intel Xeon).", "Together these used 13 vCPU-minutes."]}}